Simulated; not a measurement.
{"formula": "NiRhS4", "space_group": "P2_1/c", "property": "relaxed structure and formation energy", "method": {"name": "r²SCAN", "program": "dft", "known_error": "On magnetic metals in our tests, it missed measured formation enthalpies by 0.08 eV per atom and volumes by 2% on average. Its competing phases and elements may have used any of our builds. Put on one zero, their energies agreed within 0.13 meV per atom in nine of ten, but about one magnetic run in fifty ended in another state."}, "notes": ["A learned potential took the relaxation's first steps, and DFT finished it. No distortion of lower symmetry was looked for, except any that an order of spins or orbitals brings, so the crystal may be unstable against one.", "The hull is built from a list of measured and predicted phases of these elements, in the same method. Most of those were relaxed by a learned potential and then loosely by DFT, which in a few left the potential's cell as it was.", "In our tests the cohesive energies of 22 transition metals missed by 0.4 eV per atom on average, and a compound carries its elements' errors in proportion.", "The states at the Fermi level are averaged over about 0.1 eV.", "A label such as S1 counts that element's sites, in the structure's order.", "The formation energy is relative to ferromagnetic fcc Ni, fcc Rh and orthorhombic S₈.", "Our list of phases has no other structure of this formula, so none was compared.", "Without a U, r²SCAN can turn an insulating sulfide or selenide with moments into a metal, as r²SCAN did GaV₄S₈ in our tests, though most such metals had no gap in HSE06 either.", "r²SCAN can give a metal moments that are too large, or that the real one lacks, and can choose the wrong order."], "structure": {"cell": {"a": 5.731, "b": 5.677, "c": 5.699, "beta": 90.81}, "sites": [["Ni", "2a", 0, 0, 0], ["Rh", "2d", 0.5, 0, 0.5], ["S", "4e", 0.1047, 0.1063, 0.3948], ["S", "4e", 0.3936, 0.6075, 0.3911]], "relaxed_in": "r²SCAN", "before_relaxation": {"source": "a calculated one from the Alexandria database", "space_group": "P2_1/c", "cell": {"a": 5.696, "b": 5.687, "c": 5.691, "beta": 90.28}, "sites": [["Ni", "2a", 0, 0, 0], ["Rh", "2d", 0.5, 0, 0.5], ["S", "4e", 0.1023, 0.1093, 0.3923], ["S", "4e", 0.3872, 0.6062, 0.3931]]}}, "values": {"formation_energy_eV_per_atom": -0.451, "energy_above_hull_meV_per_atom": 48, "cohesive_energy_eV_per_atom": 4.1, "band_gap_eV": 0.0, "states_at_fermi_level_per_eV_per_atom": 0.46, "unenhanced_sommerfeld_coefficient_mJ_per_K2_per_mol_of_atoms": 1.09, "density_g_per_cm3": 5.19, "volume_Å3_per_atom": 15.45, "magnetic_order": "antiferromagnetic", "kind_of_order_is_decided_in_this_method": true, "net_moment_μB_per_formula_unit": 0.0, "dimensions_of_bonding": 3, "is_polar": false, "nearest_neighbours_Å": {"S–S": 2.09, "Ni–S": 2.39, "Rh–S": 2.39}, "neighbours": {"Ni": "6 S (2 at 2.39, 2 at 2.40 and 2 at 2.43 Å) [NiS₆ octahedron, angles 85 to 95°]", "Rh": "6 S (2 at 2.39, 2 at 2.40 and 2 at 2.41 Å) [RhS₆ octahedron, angles 86 to 94°]", "S1": "1 S at 2.09 Å, 2 Ni at 2.39 and 2.40 Å and 1 Rh at 2.41 Å", "S2": "1 S at 2.12 Å, 2 Rh at 2.39 and 2.40 Å and 1 Ni at 2.43 Å"}, "lowest_mixture_of_other_formulas": [{"formula": "NiS2", "space_group": "Pa-3", "share_of_atoms": 0.5, "formation_energy_eV_per_atom": -0.429, "structure_is_from": "the Materials Project"}, {"formula": "RhS2", "space_group": "Pnma", "share_of_atoms": 0.5, "formation_energy_eV_per_atom": -0.568, "structure_is_by_analogy": true}], "energy_above_that_mixture_meV_per_atom": 48}, "notes_on_the_results": {"notes": ["Through its 6 S, Ni shares corners with 4 Ni (Ni–S–Ni 114°) and 8 Rh. Through its 6 S, Rh shares corners with 8 Ni and 4 Rh (Rh–S–Rh 114°).", "The relaxed crystal is itself among the listed phases, one built by analogy with a form of CoRhS₄."]}, "run_times": {"relaxation_and_ground_state": ["The learned potential PET-OMat, first guess at the structure, which DFT may not use (12 atoms): 11 s on 4 vCPUs (AMD EPYC).", "r²SCAN single point, 2 runs (12 atoms): 16 s (250 k-points, light settings) and 17 s (48 k-points, spin-polarised) on 4 vCPUs (AMD EPYC).", "r²SCAN single point, 13 runs (spin-polarised): from 13 s (12 atoms, 250 k-points, light settings) to 34 s (12 atoms, 432 k-points) on 16 vCPUs (AMD EPYC), summing to 5.7 min.", "r²SCAN relaxation, 2 runs (12 atoms, 200 k-points, spin-polarised): 14 s (6 steps) and 40 s (5 steps) on 16 vCPUs (AMD EPYC).", "r²SCAN single point (12 atoms, 250 k-points, spin-polarised, light settings): 15 s on 16 vCPUs (AMD EPYC).", "r²SCAN single point with band energies (12 atoms, 432 k-points, bands at 516 k-points, spin-polarised): 49 s on 16 vCPUs (AMD EPYC).", "Together these used 2.1 vCPU-hours."]}}